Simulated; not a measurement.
{"step": "Al(CH3)2Cl* → Al(CH3)Cl* + CH3*", "covered_by": "Al*, 16 in the cell, or 14.9 a nm²", "face": "RuAl(100)", "about": "Part of a network of reactions for the thermal atomic layer deposition of RuAl on itself. The slab was cut from the crystal at rev-vdW-DF2's lattice (a = 2.993 Å), and is 8.8 Å thick, with its lowest 57% of atoms held and Al outermost. In rev-vdW-DF2 it had the lowest surface energy of 8 endings of 5 low-index faces that aren't polar, each in its smallest cell, at chemical potentials midway between those of the film's equilibria with its two neighbouring solids. In rev-vdW-DF2's tests of this slab with Cl, CO and an adatom, a finer k-mesh than the energies' moved an energy of adsorption by up to 0.02 eV (0.9%), a wider cell (where the site was the same) by 0.02 eV (0.9%), and more held layers by 0.02 eV (1.2%), where the percentages are of those energies' mean size.", "method": "Plane-wave PAW DFT in our DFT code. rev-vdW-DF2 made the structures and vibrations, from starts that learned potentials proposed, and r²SCAN+rVV10, optB88-vdW and RPBE are single points on those structures. optB88-vdW is close kin to rev-vdW-DF2, so their agreement shows little. RPBE has no dispersion, so it binds large fragments too weakly, to the slab and to each other. A star marks what is adsorbed. Energies are electronic, with no zero-point energy unless they say so. PET-MAD ran with D3 dispersion. The slab is Al48Ru36, with its lowest 48 atoms held, in a cell of 1.07 nm² by 30 Å, with a dipole correction. Its k-mesh is 2×2 shifted for structures and 3×3 for energies, which are extrapolated from a Gaussian smearing of 0.2 eV. Each energy had a search for lower electronic states. rev-vdW-DF2's also tested for a magnet, and the other methods have spin only where it found one. In a bond or a structure the slab's atoms are marked (s) and the layer's (l), and z is from the slab's highest atom under the layer alone. Atoms count as bonded within 1.22 times the sum of their covalent radii plus 0.1 Å, and hollows of different stacking aren't told apart. Wavenumbers are with the slab held still, so by the reduced mass the stretch of a bond to one of its atoms is too low, by up to about half where that atom is much the lighter. The layer is held still too, so the stretch of a heavy atom's bond to one of its light atoms can be several times too low. The layer serves as the surface. Its atoms stay near their places in the lowest arrangement found in which all touch the slab, and none of the slab's moves by over about 1.8 Å. Each energy is taken against that layer alone. Whatever the equation names is added to the whole layer. Whether such a layer would form, or last at a process's temperature, isn't tested here. Each reactant and product is at its lowest found, in a cell of its own with the whole layer.", "the_layer_alone_in_rev-vdW-DF2": {"copies_by_their_bonds": {"Al to 4 Al and 1 Ru": 8, "Al to 4 Al": 4, "no bond to the slab": 4}, "contacts_of_bonding_length_between_copies": {"Al–Al": 40}}, "search": "The learned potential PET-MAD began 18 scans and 40 guesses with the bonds half made, and refined the lowest. DFT tried 3 of its lowest paths, and a lower one may exist. Moves between sites are taken to be faster than the step.", "known_errors": ["Against 15 barriers of small molecules on Ru, Rh, Ir and NiAl, derived from measurements (three are those of functionals that match molecular beams, one of them RPBE), the mean absolute error was 0.41 eV (46% of the mean size) in rev-vdW-DF2, 0.50 (55%) in r²SCAN+rVV10, 0.35 (39%) in optB88-vdW and 0.16 (18%) in RPBE. On average rev-vdW-DF2 put the 7 from the gas 0.56 eV (77%) too low, the 5 splittings on the surface 0.29 eV (31%) too low and the 3 recombinations 0.28 eV (22%) too high. In rev-vdW-DF2, 29 differences between them of over 0.2 eV (0.87 on average) were 58% off, and 86% had the right sign. So rev-vdW-DF2 missed our pass mark (0.2 eV and 25%, with differences under 50% off and 85% right in sign). RPBE met it. Trends between faces are barely tested. No measured case had a halogen, a precursor or a large ligand, or was on Mo or a silicide.", "In all 26 whole reactions that were checked against tabulated enthalpies (of metal halides, carbonyls and RuO₄), all four methods put the way from the gaseous precursor to the film too far uphill, by a mean 1.6 to 1.9 eV a molecule (47% to 57% of the mean size). Their spread doesn't show this error, and how it's shared among the steps is unknown.", "That check is of clean faces. Among spectators only two values were checked, water's binding among O on Ru and CO's barrier to burning among O on Rh (with 0.44 of a layer, against the measured 0.5), and the mean absolute error was 0.18 eV (20% of the mean size) in rev-vdW-DF2, 0.33 (37%) in r²SCAN+rVV10, 0.18 (21%) in optB88-vdW and 0.27 (30%) in RPBE. These are too few for a pass.", "A lower arrangement may exist. A fragment that is no step's reactant has seldom had such a start.", "Of 161 random states and tops on covered faces, a search twice as long from another seed found one lower by over 0.1 eV for 29 (18%), by 1.12 eV at most, and only a higher one for 25. It found one for 1 of the 2 that had none.", "In 14 random cases with no spin in the narrower cells, VASP's r²SCAN+rVV10 gave the saddles' heights over their two ends within 0.008 eV of this program's on average (1.0% of their mean size), and 0.04 eV at worst."], "outcome": "In DFT a rough band between a minimum of the reactants and one of the products showed no saddle above both, so the top is the highest minimum on it.", "top_above_the_reactants_eV": {"covered": {"rev-vdW-DF2": 0.31, "r²SCAN+rVV10": 0.27, "optB88-vdW": 0.34, "RPBE": 0.42, "range": "0.15 eV, 45% of their mean size (0.07 eV without RPBE)"}, "clean": {"rev-vdW-DF2": 0.88, "r²SCAN+rVV10": 1.2, "optB88-vdW": 0.81, "RPBE": 0.79}}, "top_above_the_free_molecule_eV": {"covered": {"rev-vdW-DF2": -0.89, "r²SCAN+rVV10": -1.14, "optB88-vdW": -0.92, "RPBE": -0.12, "range": "1.02 eV, 133% of their mean size (0.25 eV without RPBE)", "signs": "agree"}, "clean": {"rev-vdW-DF2": -0.9, "r²SCAN+rVV10": -0.75, "optB88-vdW": -0.98, "RPBE": -0.1}}, "rise_of_the_top_from_the_clean_face_eV": {"rev-vdW-DF2": 0.01, "r²SCAN+rVV10": -0.38, "optB88-vdW": 0.06, "RPBE": -0.02, "range": "0.44 eV, 374% of their mean size (0.44 eV without RPBE)", "signs": "differ"}, "rates": {"about": "By transition-state theory, at kT/h over the highest in free energy of the top and the two sides, with no tunnelling, diffusion or count of equivalent paths. Where two fragments meet, a constant is per site, and is to be multiplied by both coverages. The adsorbate's atoms vibrate harmonically on a rigid slab, with imaginary modes and those under 50 cm⁻¹ raised to that, which understates the entropy of what is loosely bound. They leave out the layer's own vibrations and the entropy of its arrangements. The products apart have no energy here, so no rise to them is counted.", "°C": [200, 300, 400], "forward": {"rev-vdW-DF2_zero_point_change_to_the_top_eV": -0.01, "rev-vdW-DF2_prefactor_over_the_top_at_300_°C_per_s": "8.2e+12", "log10_rate_constant_per_s": {"rev-vdW-DF2": [9.6, 10.3, 10.7], "r²SCAN+rVV10": [10.1, 10.6, 11.1], "optB88-vdW": [9.3, 10.0, 10.5], "RPBE": [8.4, 9.3, 9.9], "range": [1.7, 1.3, 1.2], "range_without_RPBE": [0.8, 0.6, 0.6]}}, "from_the_gas": {"about": "Of an ideal gas that is trapped at every collision, and then either leaves or takes this step, on 15 sites a nm².", "collisions_per_site_and_s_at_10_Pa": [8400.0, 7600.0, 7000.0], "log10_chance_per_collision": {"rev-vdW-DF2": [0.0, 0.0, 0.0], "r²SCAN+rVV10": [0.0, 0.0, 0.0], "optB88-vdW": [0.0, 0.0, 0.0], "RPBE": [-3.6, -3.6, -3.5], "range": [3.6, 3.6, 3.5], "range_without_RPBE": [0.0, 0.0, 0.0]}}}, "in_rev-vdW-DF2": {"apart": {"Al(CH3)2Cl*": "Al to 1 Al; Cl to 1 Al", "CH3*": "C to 1 Al"}, "along_the_path": {"before": {"eV_against_the_top_on_the_structures_mesh": 0.0, "parting_Al1–C6_Å": 2.35, "bonded": "Al to 2 Al; C to 1 Al"}, "top": {"eV_against_the_top_on_the_structures_mesh": 0.0, "parting_Al1–C6_Å": 2.35, "bonded": "Al to 2 Al; C to 1 Al"}, "after": {"eV_against_the_top_on_the_structures_mesh": -0.49, "parting_Al1–C6_Å": 4.57, "bonded": "Al to 3 Al; C to 1 Al; Cl to 1 Al"}}, "at_the_top": {"bonds_to_the_slab_Å": {"Al1–Al(l)": [2.58, 3.0], "C6–Al(l)": [2.06]}, "own_bonds_Å": {"Al1–C2": 1.96, "Al1–C6": 2.35, "Al1–Cl10": 2.19}, "bader_charge_e": "not given, as its basins were doubtful", "work_function_eV": {"the_layer_alone": 4.3, "with_it": 4.27}, "wavenumbers_cm-1": "26 33 68 82 93 114 139 140 164 226 237 397 407 480 621 636 649 661 1176 1184 1373 1395 1397 1407 2885 2924 2928 2996 3004 3010", "structure_Å": "Al1 0.00 0.00 5.17; C2 -0.04 0.77 6.98; H3 0.89 1.31 7.17; H4 -0.14 -0.01 7.75; H5 -0.87 1.48 7.10; C6 -2.09 -1.07 5.16; H7 -1.44 -1.60 5.88; H8 -2.96 -1.76 5.10; H9 -2.49 -0.15 5.62; Cl10 1.40 -1.67 4.98; Al(l) -0.19 1.46 3.06; Al(l) -1.89 -1.09 3.11"}}, "doubts": ["Some of these results are doubtful; see the notes after them."], "notes_on_the_results": {"doubts": ["The layer itself may not last. In rev-vdW-DF2 a structure of it in which a copy rose out of contact with the slab lay 0.46 eV lower, and was set aside.", "Another path has a saddle in rev-vdW-DF2, at +0.25 eV from this top."]}, "run_times": ["a search for a fragment's layers with the learned potential PET-MAD (108 atoms): 731 s on 16 vCPUs (AMD EPYC).", "anneals by molecular dynamics, and relaxations with a learned potential, and not DFT (100 atoms): 118 s on one shared H100.", "relaxations with a learned potential, and not DFT (100 atoms): 1 s on one shared H100.", "rev-vdW-DF2 relaxation of a slab in our DFT code, 5 runs (100 atoms): 37 to 220 s each on 16 vCPUs (AMD EPYC, Intel Xeon).", "rev-vdW-DF2 single point on a slab in our DFT code, with a search for lower electronic states, 4 runs (100 to 110 atoms): 21 to 1,519 s each on 16 vCPUs (AMD EPYC, Intel Xeon).", "a search for a fragment's poses with the learned potential PET-MAD (110 atoms): 1,596 s on 16 vCPUs (Intel Xeon).", "a search for a step's saddles with the learned potential PET-MAD (110 atoms): 1,674 s on 16 vCPUs (Intel Xeon).", "rev-vdW-DF2 search for a saddle and its ends in our DFT code, with the learned potential PET-MAD choosing the steps (110 atoms): 2,492 s on 16 vCPUs (Intel Xeon).", "r²SCAN+rVV10 single point on a slab in our DFT code, with a search for lower electronic states, 2 runs (100 to 110 atoms): 168 to 263 s each on 16 vCPUs (AMD EPYC, Intel Xeon).", "optB88-vdW single point on a slab in our DFT code, with a search for lower electronic states, 2 runs (100 to 110 atoms): 52 to 78 s each on 16 vCPUs (AMD EPYC).", "RPBE single point on a slab in our DFT code, with a search for lower electronic states, 2 runs (100 to 110 atoms): 38 to 59 s each on 16 vCPUs (AMD EPYC, Intel Xeon).", "rev-vdW-DF2 force constants of an adsorbate by finite differences in our DFT code, 2 runs (110 atoms): 420 to 919 s each on 16 vCPUs (AMD EPYC, Intel Xeon)."]}